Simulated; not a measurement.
{"formula": "Pt3O4", "space_group": "Pm-3n", "property": "electron–phonon coupling and superconductivity", "method": {"name": "An attempt at harmonic phonons and their coupling to the electrons by linear response in PBEsol, with spin–orbit coupling", "program": "dft", "known_error": "In our tests on 11 heavy superconductors it gave 0.4 to 3.4 times the measured transition temperatures, and typically 0.8 times."}, "notes": ["The second relaxation has no spin–orbit coupling.", "It's in PBEsol since the DFT code's linear response in r²SCAN doesn't take spin–orbit coupling."], "structure": {"cell": {"a": 5.594}, "sites": [["Pt", "6c", 0.25, 0, 0.5], ["O", "8e", 0.25, 0.25, 0.25]], "relaxed_in": "r²SCAN", "starting_structure": "a measured one from the Crystallography Open Database"}, "values": {"electron_phonon_coupling_lambda": null, "superconducting_temperature_K": null}, "ground_state": {"method": "r²SCAN", "program": "dft", "energy_above_hull_meV_per_atom": 0, "magnetic_order": "none"}, "notes_on_the_results": {"notes": ["No value is given. In PBEsol it has an imaginary harmonic phonon, of 8.9i meV at Γ. The crystal may distort, or be held by its atoms' own motion, or the functional may be wrong. In that phonon, O has 100% of the atoms' mean square displacement. Of the mean square motion between O and its nearest neighbours (Pt), nearly all is across the bonds. The run stops at the first phonon past about 2.5i meV, so any that it hadn't reached may be more strongly imaginary. For the linear response, the crystal was first relaxed again in PBEsol, where its volume is 1.1% smaller."]}, "run_times": {"this_property": ["PBEsol single point, 2 runs (14 atoms): 5 s (54 k-points) and 10 s (500 k-points) on 4 vCPUs (AMD EPYC).", "PBEsol relaxation (14 atoms, 256 k-points, 5 steps): 14 s on 4 vCPUs (AMD EPYC).", "PBEsol+SOC DFPT electron–phonon coupling with its ground state, Boltzmann resistivity and Eliashberg equations, stopped early after an imaginary phonon (14 atoms, 6×6×6 k-mesh, 2×2×2 q-mesh): 2.6 min on 60 vCPUs (Intel Xeon).", "Together these used 2.6 vCPU-hours."]}}